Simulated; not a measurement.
{"property": "formation energy and charge levels of a defect in a 2D semiconductor or insulator", "host": "monolayer WS₂ (2H) under 2% biaxial compression", "formula": "WS2", "defect": "Mn on a site of W", "symbol": "Mn_W", "series": ["Atoms on a site of W, in monolayer WS₂ under 2% biaxial compression, with what is put in changing", "Mn_W in monolayer WS₂, with the biaxial strain changing"], "method": "Plane-wave PAW DFT in our DFT code, on a free-standing monolayer that repeats only in its plane, with no symmetry and no vibrations. r²SCAN+rVV10 made 75 rough relaxations in a cell of 48 sites at one k-point, from different sites, remade bonds, random moves and net spins, and from the lowest neutral shapes among 120 relaxations in a learned potential. The search had no starts from the learned potential PET-MAD. In 3,051 other cases its starts gave a neutral form over 0.1 eV (4% of a typical gap) below the other first starts' in 1.0%, and such a form of another defect in 2.4%. That test covered only neutral states. r²SCAN+rVV10 relaxed the lowest few at each charge in the main cell of 108 sites at Γ, and HSE06, which has no dispersion here, relaxed the lowest few of those, and each charge's shape at the next. r²SCAN+rVV10 also tried HSE06's lowest. rev-vdW-DF2 relaxed only r²SCAN+rVV10's lowest, or failing that HSE06's. Each of these three functionals has its own lattice, which is strained and held. Forces were brought under 0.025 eV/Å. The charges from −2 to +2 were tried. The screened hybrid is a single point on HSE06's structure. It is r²SCAN with a share of exact exchange that follows the sheet's calculated screening, from 7% at short range to 100% at long range. Spin–orbit coupling is only in the values that name it, which are single points with any moment along the normal. Each listed charge's lowest state in the main cell was tested by our DFT code's search for lower electronic states. A charged cell is corrected to a lone defect by our own form of the dielectric-slab correction (after Komsa and others, Phys. Rev. X 4, 031044), with r²SCAN+rVV10's static polarisabilities and the far atoms' potentials.", "lab_check_and_known_error": "This kind missed its lab check for levels, sites and ionisation energies, and passed it for the type of doping. The levels were measured by tunnelling in Mo and W dichalcogenides on substrates, while these sheets are free, and are themselves uncertain by 0.1 to 0.35 eV. With spin–orbit shifts added, HSE06's one-electron levels missed 21 measured depths by 0.30 eV on average (14% of the gap, against a mark of 10%), mostly by being shallower, and ordered 87% of clearly different pairs rightly. Its charge transition levels missed 12 by 0.29 eV (15%), the screened hybrid's by 0.27 (14%), and both ordered only 55% rightly. HSE06 had the measured type of doping in 24 of 26 cases, and the site, shape or spin in 10 of 14, some of them measured on thicker crystals, and two hosts' ionisation energies missed by 3% on average. Before doubtful measurements were set aside those were 25 of 29, 10 of 15 and, for three hosts, 6%. No formation energy was checked against a measurement. In r²SCAN+rVV10, and mostly in Mo and W dichalcogenides, a cell about twice as large moved formation energies and levels by 0.02 eV on average (under 1% of the mean energy or gap), though a shallow carrier's can move by 0.2. In that functional VASP repeated 49 formation energies to 0.02 eV on average (0.7% of their mean size), and 99 levels to under 0.01 eV (0.3% of the gap). In 59 cases from across this kind, a search with three times the starts found an HSE06 state that was over 0.1 eV lower (4% of a typical gap) at 10 of 195 charges, by up to 0.85 eV, though at none in a Mo or W dichalcogenide.", "definitions": "A defect counts as named while its guests stay near their sites and no other atom leaves its own by most of a bond. Other defects of the same atoms, such as swaps, weren't searched in full. Charge transition levels are thermodynamic, between the lowest shapes and spins found at each charge, and include the weakly screened energy of charging a sheet in vacuum. Of the band gaps, only the screened hybrid's and G₀W₀'s have that energy too, so a level just beyond another method's edge (a negative depth) can be inside a free sheet's gap. The screened hybrid's depths can be a few tenths of an eV too large, as its gap is mostly wider than G₀W₀'s and lacks spin–orbit coupling. A substrate or a dielectric would narrow the gap, and make donors and acceptors shallower. A carrier spreads over the cell if its mean weight on the outer half of the atoms is over 60% of that on all. A charge that is only such a carrier isn't counted, and a method that doesn't hold a charge has no value for its levels. A defect that is positive at mid-gap acts as a donor, and one that is negative as an acceptor, while a neutral one may still be a deep trap. There two charges are given where a level lies within 0.1 eV, and a neutral defect's spread carrier counts as given up. The screening length is 2π times the in-plane polarisability. One-electron levels are Kohn–Sham eigenvalues above that method's valence band, aligned by the far atoms with no charge correction. They're among the ten bands on either side of the last filled one, less those that spread over the cell. Without spin or spin–orbit coupling each holds two electrons. HSE06's solid reservoirs have r²SCAN+rVV10's cells, which are scaled to its own minimum unless they hold layers, chains or molecules. In a limit that is rich in one of the host's elements, the monolayer sets the other's, and no further compound is considered. A method in which the monolayer is unstable against its elements has no such limits. Heights count from the bent sheet, and nearest atoms are in Å from the defect's middle, with z along the normal. Moments are Hirshfeld's. A small v is a vacancy.", "notes": ["The functionals differ over magnetic metals, and HSE06 suits them least, so formation energies from metallic Mn are less sure, though the levels don't rest on that. In HSE06, r²SCAN+rVV10 and rev-vdW-DF2 that metal has 4.0, 2.8 and 0.5 μB, and a cohesion of 2.3, 3.3 and 4.0 eV an atom.", "Mn_W(+1) has opposed moments in HSE06, which favours them, so it may be a broken-symmetry stand-in for the true spin state. Its largest moment is 2.3 μB there, and 0.0 in r²SCAN+rVV10.", "Mn_W(0) has opposed moments in HSE06, which favours them, so it may be a broken-symmetry stand-in for the true spin state. Its largest moment is 3.0 μB there, and 1.4 in r²SCAN+rVV10.", "Mn_W(-1) has opposed moments in HSE06, which favours them, so it may be a broken-symmetry stand-in for the true spin state. Its largest moment is 3.0 μB there, and 1.9 in r²SCAN+rVV10.", "At the charge +2, r²SCAN+rVV10 didn't hold a further hole at the defect.", "In the screened hybrid the charge -2 is stable over less than 0.15 eV, which is within the method's error."], "host_values": {"lattice_constants_Å": {"HSE06": [3.096], "r²SCAN+rVV10": [3.107], "rev-vdW-DF2": [3.11]}, "bonds_in_HSE06_Å": {"W–S": [2.39]}, "band_gap_eV": {"HSE06": 2.55, "screened hybrid": 3.12, "r²SCAN+rVV10": 2.11, "rev-vdW-DF2": 1.87, "r²SCAN+rVV10 with spin–orbit coupling": 1.76}, "valence_band_from_the_vacuum_eV": {"HSE06": -6.03, "screened hybrid": -6.36, "r²SCAN+rVV10": -5.87, "rev-vdW-DF2": -5.84, "r²SCAN+rVV10 with spin–orbit coupling": -5.65}, "static_screening_length_in_r²SCAN+rVV10_Å": 36.9, "formation_energy_eV_per_formula_unit": {"HSE06": -2.7, "r²SCAN+rVV10": -2.5, "rev-vdW-DF2": -2.45}}, "formation_energy_when_neutral_eV": {"from α-Mn and bcc W": {"HSE06": 2.91, "r²SCAN+rVV10": 1.9, "rev-vdW-DF2": 1.69}, "on the two limits": "They are lower bounds, since a guest's own compounds with the host's elements may form first, which can raise them by several eV.", "W-rich, with Mn from α-Mn": {"HSE06": 2.91, "r²SCAN+rVV10": 1.9, "rev-vdW-DF2": 1.69}, "S-rich, with Mn from α-Mn": {"HSE06": 0.21, "r²SCAN+rVV10": -0.61, "rev-vdW-DF2": -0.76}}, "charge_with_the_Fermi_level_at_mid_gap": {"HSE06": "0", "screened hybrid": "0", "r²SCAN+rVV10": "0", "rev-vdW-DF2": "0"}, "charges_stable_within_the_gap": {"HSE06": [1, 0, -1], "screened hybrid": [1, 0, -1, -2]}, "charge_transition_levels": [{"transition": "(+1/0)", "from_the_vacuum_eV": {"HSE06": -5.4, "screened hybrid": -5.23, "r²SCAN+rVV10": -5.29, "rev-vdW-DF2": -5.18, "r²SCAN+rVV10 with spin–orbit coupling": -5.28}, "above_the_valence_band_eV": {"HSE06": 0.64, "screened hybrid": 1.13, "r²SCAN+rVV10": 0.58, "rev-vdW-DF2": 0.67, "r²SCAN+rVV10 with spin–orbit coupling": 0.37}, "below_the_conduction_band_eV": {"HSE06": 1.91, "screened hybrid": 1.99, "r²SCAN+rVV10": 1.53, "rev-vdW-DF2": 1.21, "r²SCAN+rVV10 with spin–orbit coupling": 1.39}}, {"transition": "(0/-1)", "from_the_vacuum_eV": {"HSE06": -4.38, "screened hybrid": -4.38, "r²SCAN+rVV10": -4.28, "rev-vdW-DF2": -4.17, "r²SCAN+rVV10 with spin–orbit coupling": -4.28}, "above_the_valence_band_eV": {"HSE06": 1.65, "screened hybrid": 1.98, "r²SCAN+rVV10": 1.59, "rev-vdW-DF2": 1.67, "r²SCAN+rVV10 with spin–orbit coupling": 1.37}, "below_the_conduction_band_eV": {"HSE06": 0.9, "screened hybrid": 1.14, "r²SCAN+rVV10": 0.52, "rev-vdW-DF2": 0.2, "r²SCAN+rVV10 with spin–orbit coupling": 0.39}}, {"transition": "(-1/-2)", "from_the_vacuum_eV": {"HSE06": -3.35, "screened hybrid": -3.35, "r²SCAN+rVV10": -3.19, "rev-vdW-DF2": -3.1, "r²SCAN+rVV10 with spin–orbit coupling": -3.19}, "above_the_valence_band_eV": {"HSE06": 2.68, "screened hybrid": 3.01, "r²SCAN+rVV10": 2.68, "rev-vdW-DF2": 2.75, "r²SCAN+rVV10 with spin–orbit coupling": 2.46}, "below_the_conduction_band_eV": {"HSE06": -0.13, "screened hybrid": 0.11, "r²SCAN+rVV10": -0.57, "rev-vdW-DF2": -0.87, "r²SCAN+rVV10 with spin–orbit coupling": -0.7}}], "agreement_of_the_methods": "HSE06, r²SCAN+rVV10 and rev-vdW-DF2 agree on the sign of the formation energy from the elements, and span 1.22 eV, or 42% of the largest. HSE06, screened hybrid, r²SCAN+rVV10 and rev-vdW-DF2 agree on its charge at mid-gap. From the vacuum, the 4 functionals' (+1/0) levels span 0.22 eV, or 9% of HSE06's gap. From the vacuum, the 4 functionals' (0/-1) levels span 0.21 eV, or 8% of HSE06's gap. From the vacuum, the 4 functionals' (-1/-2) levels span 0.25 eV, or 10% of HSE06's gap.", "states": [{"charge": 1, "method": "HSE06", "net_spin_μB": 0, "structure": "One Mn lies on a site of W, with 6 S at 2.30 Å and 6 W at 3.11 Å.", "largest_moments_μB": ["Mn 2.27", "W -0.20", "W -0.20", "W -0.20", "W -0.20", "W -0.20", "W -0.20"], "Bader_charges_e": ["Mn +1.01"], "one_electron_levels_in_the_gap_eV": {"HSE06": ["1.34 (×2): up, empty, 49% on W, 41% on S, 10% on Mn", "1.38: up, empty, 55% on W, 37% on S, 8% on Mn", "1.79 (×2): up, empty, 61% on S, 34% on Mn, 5% on W", "2.46: down, empty, 35% on W, 33% on S, 32% on Mn"], "r²SCAN+rVV10 with spin–orbit coupling": ["0.95 (×2): empty", "1.07 (×2): empty", "1.15 (×2): empty", "1.67 (×2): empty", "1.70 (×2): empty"]}, "charge_correction_eV": 0.8, "nearest_atoms": ["Mn 0.00 0.00 0.00", "S 0.00 1.73 1.53", "S -1.50 -0.86 1.53", "S -1.50 -0.86 -1.53", "S 0.00 1.73 -1.53", "S 1.50 -0.86 1.53", "S 1.50 -0.86 -1.53", "W 1.55 2.69 0.00", "W -1.56 -2.69 0.00", "W -1.55 2.69 0.00", "W -3.11 0.00 0.00", "W 1.56 -2.69 0.00", "W 3.11 0.00 0.00"], "next_states_found": [{"higher_by_eV": {"HSE06": 0.65}, "net_spin_μB": 2, "structure": "One Mn lies 0.16 Å sideways from a site of W, with 6 S at 2.27 (×2) and 2.33 (×4) Å and 6 W at 2.98 (×2), 3.10 (×2) and 3.30 (×2) Å."}]}, {"charge": 0, "method": "HSE06", "net_spin_μB": 1, "structure": "One Mn lies 0.14 Å sideways from a site of W, with 6 S at 2.31 (×4), 2.50 and 2.52 Å and 6 W at 3.00 (×2), 3.10 (×2) and 3.23 (×2) Å.", "largest_moments_μB": ["Mn 2.98", "W -0.26", "W -0.26", "W -0.22", "W -0.21", "W -0.20", "W -0.20"], "Bader_charges_e": ["Mn +1.10"], "one_electron_levels_in_the_gap_eV": {"HSE06": ["0.50: up, filled, 76% on S, 19% on Mn, 5% on W", "1.53 (×2): up, empty, 50% on W, 42% on S, 10% on Mn", "1.73: up, empty, 53% on W, 38% on S, 9% on Mn", "2.13: up, empty, 58% on S, 36% on Mn, 6% on W", "0.11: down, filled, 59% on W, 34% on S, 7% on Mn"], "r²SCAN+rVV10 with spin–orbit coupling": ["0.62: filled", "1.04: empty", "1.25: empty", "1.47: empty", "1.60: empty", "1.68: empty", "1.73: empty"]}, "nearest_atoms": ["Mn 0.00 0.00 0.00", "S -0.11 1.70 1.56", "S -0.11 1.70 -1.55", "S 1.42 -0.94 1.56", "S 1.42 -0.94 -1.55", "S -1.69 -0.98 1.57", "S -1.70 -0.98 -1.58", "W 1.44 2.63 0.00", "W 3.00 -0.08 0.00", "W -1.66 2.62 0.00", "W 1.45 -2.75 0.00", "W -3.23 -0.09 0.00", "W -1.69 -2.75 0.00"]}, {"charge": -1, "method": "HSE06", "net_spin_μB": 2, "structure": "One Mn lies 0.20 Å sideways from a site of W, with 6 S at 2.30 (×4) and 2.52 (×2) Å and 6 W at 2.94, 2.99, 3.04, 3.21 (×2) and 3.32 Å.", "largest_moments_μB": ["Mn 3.02", "W -0.27", "W -0.20", "W -0.17", "W -0.17", "S -0.06", "S -0.06"], "Bader_charges_e": ["Mn +1.13"], "one_electron_levels_in_the_gap_eV": {"HSE06": ["0.70: up, filled, 76% on S, 18% on Mn, 5% on W", "0.97: up, filled, 53% on W, 40% on S, 6% on Mn", "1.80: up, empty, 50% on W, 42% on S, 8% on Mn", "1.89: up, empty, 47% on W, 40% on S, 14% on Mn", "2.41: up, empty, 56% on S, 38% on Mn, 7% on W", "0.02: down, filled, 60% on W, 33% on S, 7% on Mn", "0.24: down, filled, 58% on W, 34% on S, 8% on Mn", "0.51: down, filled, 54% on W, 36% on S, 10% on Mn"], "r²SCAN+rVV10 with spin–orbit coupling": ["0.19: filled", "0.86: filled", "0.90: filled", "1.40: empty", "1.67: empty"]}, "charge_correction_eV": 0.84, "nearest_atoms": ["Mn 0.00 0.00 0.00", "S -0.11 1.67 -1.57", "S -0.11 1.67 1.58", "S 1.38 -1.03 1.54", "S 1.38 -1.03 -1.54", "S -1.66 -1.07 1.56", "S -1.66 -1.07 -1.57", "W 1.43 2.57 0.00", "W 2.98 -0.19 0.00", "W -1.65 2.56 0.00", "W -3.21 -0.21 0.00", "W 1.40 -2.88 0.00", "W -1.65 -2.89 0.00"], "next_states_found": [{"higher_by_eV": {"HSE06": 0.02}, "net_spin_μB": 2, "structure": "One Mn lies 0.11 Å sideways from a site of W, with 6 S at 2.29 (×4) and 2.31 (×2) Å and 6 W at 3.01 (×2), 3.15 (×2) and 3.20 (×2) Å."}, {"higher_by_eV": {"HSE06": 0.5}, "net_spin_μB": 4, "structure": "One Mn lies 0.27 Å sideways from a site of W, with 6 S at 2.27 (×2), 2.32 (×2) and 2.58 (×2) Å and 6 W at 2.88, 2.93, 3.11, 3.22, 3.31 and 3.37 Å."}]}, {"charge": -2, "method": "HSE06", "net_spin_μB": 3, "structure": "One Mn lies 0.22 Å sideways from a site of W, with 6 S at 2.30 (×4) and 2.52 (×2) Å and 6 W at 2.93 (×2), 3.15 (×2) and 3.30 (×2) Å.", "largest_moments_μB": ["Mn 3.08", "W -0.17", "W -0.17", "S 0.10", "S 0.09"], "Bader_charges_e": ["Mn +1.17"], "one_electron_levels_in_the_gap_eV": {"HSE06": ["0.91: up, filled, 77% on S, 18% on Mn, 5% on W", "1.17: up, filled, 50% on W, 42% on S, 8% on Mn", "1.26: up, filled, 53% on W, 41% on S, 6% on Mn", "2.11: up, empty, 45% on W, 41% on S, 14% on Mn", "0.16: down, filled, 57% on W, 34% on S, 10% on Mn", "0.57: down, filled, 57% on W, 34% on S, 8% on Mn", "0.81: down, filled, 50% on W, 39% on S, 11% on Mn"], "r²SCAN+rVV10 with spin–orbit coupling": ["0.12: filled", "0.23: filled", "0.38: filled", "1.11 (×2): filled", "1.20: filled"]}, "charge_correction_eV": 3.31, "nearest_atoms": ["Mn 0.00 0.00 0.00", "S 1.35 -1.02 1.56", "S -0.21 1.68 1.56", "S -0.20 1.68 -1.55", "S 1.35 -1.01 -1.55", "S -1.72 -0.99 1.57", "S -1.72 -0.99 -1.57", "W 2.92 -0.15 0.00", "W 1.33 2.61 0.00", "W -3.29 -0.09 0.00", "W -1.73 -2.81 0.00", "W -1.78 2.60 0.00", "W 1.36 -2.84 0.00", "S 2.88 1.66 1.57", "S 2.88 1.66 -1.56"], "next_states_found": [{"higher_by_eV": {"HSE06": 0.08}, "net_spin_μB": 3, "structure": "One Mn lies 0.06 Å along the normal from a site of W, with 6 S at 2.26 (×3) and 2.37 (×3) Å and 6 W at 3.13 Å."}]}], "lowest_neutral_shapes_of_the_search": [{"method": "r²SCAN+rVV10, roughly, in the small cell", "above_the_lowest_eV": 0.0, "net_spin_μB": 1, "structure": "One Mn lies 0.12 Å sideways from a site of W, with 6 S at 2.28 (×2) and 2.31 (×4) Å and 6 W at 3.01 (×2), 3.09 (×2) and 3.24 (×2) Å."}, {"method": "r²SCAN+rVV10, roughly, in the small cell", "above_the_lowest_eV": 1.49, "net_spin_μB": 5, "structure": "One Mn lies 0.32 Å sideways from a site of W, with 6 S at 2.26 (×2), 2.29 (×2), 2.58 and 2.67 Å and 6 W at 2.85 (×2), 3.19 (×2) and 3.42 (×2) Å."}], "run_times": ["r²SCAN+rVV10 single point in our DFT code (48 atoms): 15 s on 4 vCPUs (AMD EPYC).", "r²SCAN+rVV10 rough relaxations of the search, up to eight in turn, in our DFT code, 18 runs (48 atoms): 41 to 1,103 s each on 4 vCPUs (AMD EPYC 9755).", "relaxations with a learned potential, and not DFT (48 atoms): 2 s on one shared H100.", "r²SCAN+rVV10 single point in our DFT code, 6 runs (108 atoms): 39 to 146 s each on 16 vCPUs (AMD EPYC 9755, Intel Xeon).", "r²SCAN+rVV10 relaxation in our DFT code, 12 runs (108 atoms): 70 to 370 s each on 16 vCPUs (AMD EPYC 9755, Intel Xeon 6975P-C).", "HSE06 single point in our DFT code (108 atoms): 9 s on one H200.", "HSE06 relaxation in our DFT code, 11 runs (108 atoms): 11 to 31 s each on one H100.", "HSE06 search for a lower electronic state in our DFT code, 4 runs (108 atoms): 34 to 52 s each on one H100.", "r²SCAN+rVV10 search for a lower electronic state in our DFT code, 4 runs (108 atoms): 277 to 956 s each on 16 vCPUs (AMD EPYC 9755, Intel Xeon 6975P-C).", "screened hybrid single point in our DFT code (108 atoms): 482 s on 16 vCPUs (AMD EPYC).", "screened hybrid single point with a search for a lower electronic state in our DFT code, 4 runs (108 atoms): 73 to 87 s each on one H100.", "rev-vdW-DF2 single point in our DFT code (108 atoms): 51 s on 16 vCPUs (AMD EPYC 9755).", "rev-vdW-DF2 relaxation with a search for a lower electronic state in our DFT code, 4 runs (108 atoms): 62 to 223 s each on 16 vCPUs (AMD EPYC 9755).", "r²SCAN+rVV10 spin–orbit single point in our DFT code (108 atoms): 10 s on one H100.", "r²SCAN+rVV10 spin–orbit single point with a search for a lower electronic state in our DFT code, 4 runs (108 atoms): 17 to 38 s each on one H100."]}